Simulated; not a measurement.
{"formula": "Sr3YbIrO6", "space_group": "R-3c", "property": "band gap", "method": {"name": "HSE06, without phonons or spin–orbit coupling", "program": "dft", "known_error": "We have no test on such magnets, and in our tests on 44 magnetic insulators of 3d metals HSE06 missed the measured gap by 0.7 eV on average."}, "notes": ["Spin–orbit coupling, which is left out, splits a partly filled f shell, and may change this gap markedly.", "Coordinates of k are in the reciprocal axes of the conventional cell.", "The remaining notes are on the crystal's structure and ground state.", "r²SCAN binds trivalent Yb too weakly, by about 0.6 eV for each Yb atom beyond its usual error, and divalent YbCl₂ by 0.4, in our tests against measurement. It also puts Yb's filled 4f levels too high, which narrows the gap of a compound of divalent Yb or closes it.", "r²SCAN can choose the wrong magnetic order, or give one to a crystal that really has none."], "caution": "The crystal's structure or ground state is in some doubt; see the notes after the results.", "values": {"band_gap_eV": 2.93, "gap_type": "indirect, but nearly direct", "valence_top_at": "zone-boundary point k = (0.5, 0.5, 0)", "conduction_bottom_at": "zone-boundary point k = (0.5, 0, 0.5)", "least_direct_gap_eV": 2.95, "least_direct_gap_at": "zone-boundary point k = (0.5, 0.5, 0)", "band_gap_with_spin_orbit_eV": null, "sizes_of_the_largest_moments_within_atomic_spheres_μB": {"Yb": 0.97}}, "structure": {"cell": {"a": 9.756, "c": 11.337}, "sites": [["Sr", "18e", 0.3684, 0, 0.25], ["Yb", "6a", 0, 0, 0.25], ["Ir", "6b", 0, 0, 0], ["O", "36f", 0.0225, 0.1784, 0.3867]], "relaxed_in": "r²SCAN", "starting_structure": "a guess, made by putting other elements into another crystal's structure, and relaxing or resizing it with learned potentials"}, "ground_state": {"method": "r²SCAN", "program": "dft", "energy_above_hull_meV_per_atom": 0, "band_gap_eV": 0.41, "band_gap_with_spin_orbit_eV": 0.35, "magnetic_order": "antiferromagnetic", "kind_of_order_is_decided_in_this_method": false}, "notes_on_the_results": {"notes": ["HSE06 with spin–orbit coupling isn't set up here for magnets. The change that the coupling makes in r²SCAN would leave a gap of 2.86 eV, but what it does to this partly filled shell there needn't hold in HSE06.", "The remaining notes are on the crystal's structure and ground state.", "The magnetic order is undecided, since the states that were compared may fill their orbitals differently."]}, "run_times": {"this_property": ["HSE06 single point with band energies (22 atoms, 3×3×3 k-mesh, bands at 5 k-points, spin-polarised): 5.4 min on 16 vCPUs (Intel Xeon)."]}}